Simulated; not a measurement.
{"formula": "UO2(SeO3)", "space_group": "P2_1/m", "property": "Raman spectrum", "method": {"name": "harmonic modes at Γ, from force constants by displacements in r²SCAN+rVV10, and Born charges and Raman tensors by perturbation theory in r²SCAN, with Placzek's formula for a powder's areas at 532 nm and 300 K, off resonance", "program": "The DFT code, with our own scripts for the modes, their symmetries and their areas", "known_error": "In our tests on 40 insulators, half of 110 measured Raman lines were met within 1.4%, and nine in ten within 7%; the line of largest area was the one that is measured strongest in 8 of 10 crystals (whose spectra we took from memory), and no efficiency was set against a measured one."}, "notes": ["Strongest means of largest area. Widths aren't calculated, and a narrow line may stand taller.", "Only a few kinds of bond are examined in naming a mode's motion, so it may also stretch others.", "Wavevectors q are in the reciprocal axes of the conventional cell.", "The vibrations are calculated without spin–orbit coupling, which can shift them with such heavy atoms.", "The remaining notes are on the crystal's structure and ground state.", "Where empty 5f levels set the gap, that in r²SCAN+rVV10 can be far narrower than a hybrid functional's, and we haven't tested it against measurement.", "With spin–orbit coupling a gap in r²SCAN+rVV10 is usually too narrow, so it needn't be nearer the real one than the gap without."], "caution": "Some of these results are doubtful; see the notes after them.", "structure": {"cell": {"a": 4.231, "b": 9.284, "c": 5.282, "beta": 93.17}, "sites": [["U", "2a", 0, 0, 0], ["Se", "2e", 0.3944, 0.25, 0.6739], ["O", "2e", 0.0191, 0.25, 0.782], ["O", "4f", 0.0159, 0.0961, 0.29], ["O", "4f", 0.4991, 0.6041, 0.1406]], "relaxed_in": "r²SCAN+rVV10", "starting_structure": "a measured one from the Crystallography Open Database"}, "values": {"lines_allowed_by_symmetry": 18, "strongest_line_cm-1": 809, "strongest_line_percent_of_area": 38, "strongest_line_efficiency_1e-9_per_cm_per_sr": 900, "total_efficiency_1e-9_per_cm_per_sr": 2400, "lines": [{"frequency_cm-1": 86, "symmetry": "Bg", "area_percent_of_strongest": 2, "kinetic_energy_and_motion": "O 100%"}, {"frequency_cm-1": 134, "symmetry": "Ag", "area_percent_of_strongest": 4, "kinetic_energy_and_motion": "Se 64%, O 36%"}, {"frequency_cm-1": 139, "symmetry": "Ag", "area_percent_of_strongest": 17, "kinetic_energy_and_motion": "Se 60%, O 40%"}, {"frequency_cm-1": 171, "symmetry": "Bg", "area_percent_of_strongest": 4, "kinetic_energy_and_motion": "O 91%"}, {"frequency_cm-1": 173, "symmetry": "Ag", "area_percent_of_strongest": 18, "kinetic_energy_and_motion": "O 93%"}, {"frequency_cm-1": 185, "symmetry": "Bg", "area_percent_of_strongest": 6, "kinetic_energy_and_motion": "Se 67%, O 33%"}, {"frequency_cm-1": 232, "symmetry": "Ag", "area_percent_of_strongest": 8, "kinetic_energy_and_motion": "O 98%"}, {"frequency_cm-1": 233, "symmetry": "Bg", "area_percent_of_strongest": "<1", "kinetic_energy_and_motion": "O 99%"}, {"frequency_cm-1": 242, "symmetry": "Ag", "area_percent_of_strongest": 10, "kinetic_energy_and_motion": "O 85%"}, {"frequency_cm-1": 347, "symmetry": "Bg", "area_percent_of_strongest": 9, "kinetic_energy_and_motion": "O 97%"}, {"frequency_cm-1": 371, "symmetry": "Ag", "area_percent_of_strongest": 5, "kinetic_energy_and_motion": "O 84%, Se 16%"}, {"frequency_cm-1": 468, "symmetry": "Ag", "area_percent_of_strongest": 12, "kinetic_energy_and_motion": "O 81%, Se 19%"}, {"frequency_cm-1": 493, "symmetry": "Bg", "area_percent_of_strongest": 22, "kinetic_energy_and_motion": "O 94%"}, {"frequency_cm-1": 701, "symmetry": "Ag", "area_percent_of_strongest": 4, "kinetic_energy_and_motion": "O 91%; stretches Se–O"}, {"frequency_cm-1": 775, "symmetry": "Bg", "area_percent_of_strongest": 5, "kinetic_energy_and_motion": "O 89%; stretches Se–O"}, {"frequency_cm-1": 809, "symmetry": "Ag", "area_percent_of_strongest": 100, "kinetic_energy_and_motion": "O 95%; stretches Se–O"}, {"frequency_cm-1": 874, "symmetry": "Bg", "area_percent_of_strongest": 6, "kinetic_energy_and_motion": "O 98%; stretches U–O"}, {"frequency_cm-1": 887, "symmetry": "Ag", "area_percent_of_strongest": 32, "kinetic_energy_and_motion": "O 98%; stretches U–O"}], "optical_modes_by_where_symmetry_allows_them": {"Raman": "10Ag + 8Bg", "infrared": "10Au + 11Bu"}, "mean_electronic_permittivity": 3.9}, "ground_state": {"method": "r²SCAN+rVV10", "program": "dft", "energy_above_hull_meV_per_atom": 0, "magnetic_order": "none"}, "notes_on_the_results": {"notes": ["In the vibration at 809 cm⁻¹, with the largest move of an atom taken as 0.1 Å, the first-order changes of length include +0.10 to +0.11 Å for Se–O (1.72 Å long) and +0.07 Å for U–O (1.77 Å long).", "For the three strongest lines, the sites with at least 15% of the kinetic energy are: O3 (53%), O2 (23%) and O1 (20%) in the Ag line at 809 cm⁻¹; O2 (76%) and O3 (18%) in the Ag line at 887 cm⁻¹; O3 (53%) and O1 (40%) in the Bg line at 493 cm⁻¹. An element's sites are numbered in the structure's order.", "With a least direct gap of only 2.43 eV in r²SCAN+rVV10, the Raman strengths are rough, and in our test a gap of 1.2 eV gave ZnO the wrong strongest line. They grow fast as a gap narrows, so any error in the gap shows in them, and a laser of 2.33 eV that is near the real gap, or above it, gives other strengths, by resonance.", "A compound of uranium(VI) may be coloured, and near resonance with the laser, even where its calculated gap is wide. In our own test HSE06 gave Cs₂UO₂Cl₄, in space group C2/m, a gap of 4.2 eV, whereas that crystal starts to absorb at 2.5 eV (as quoted by Oher et al., arXiv:1912.05408).", "Its harmonic spectrum, by frozen waves, has a mode of 58i cm⁻¹ at q = (1/2, 0, 0), so the crystal may distort at 0 K, and all of this is for the undistorted structure."]}, "run_times": {"this_property": ["r²SCAN+rVV10 finite-difference Γ-point phonons with their ground state (14 atoms, 90 k-points): 5.7 min on 16 vCPUs (AMD EPYC).", "r²SCAN DFPT permittivity and Born charges with their ground state (14 atoms, 90 k-points, 144-point k-mesh for the field's response in a reduced basis, 320-point k-mesh for the sum of the electric susceptibility): 2.1 min on 16 vCPUs (AMD EPYC).", "r²SCAN DFPT Raman tensors and χ⁽²⁾ with their ground state (14 atoms, 90 k-points, 144-point k-mesh for the field's response in a reduced basis): 15 min on 16 vCPUs (Intel Xeon).", "Together these used 6.1 vCPU-hours."]}}